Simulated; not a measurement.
{"step": "a step that breaks Al155–O164 and Cl248–H249 and forms As97–H249, Al113–Cl248, O137–Al138, O187–Al230, Al189–O222 and Al190–Cl248, which the search gave in place of As• + HCl → As–Cl + H", "site": "a dangling bond on As, backed by one As, one Ga and one In", "place": "1.3 Å into the In₀.₅Ga₀.₅As from interface 1, the upper As-terminated (001) face of In₀.₅Ga₀.₅As under Al₂O₃", "stack": "Al₂O₃ on As-terminated In₀.₅Ga₀.₅As(001)", "model": "The clean cell has 247 atoms and is 11.8 × 11.7 Å in the plane. It repeats 20 Å of In₀.₅Ga₀.₅As and 12 Å of amorphous Al₂O₃, with no vacuum. The cell is a periodic stack of 20 Å of In₀.₅Ga₀.₅As(001), at its own r²SCAN lattice in the plane, and 12 Å of amorphous Al₂O₃, of about 3.2 g/cm³. The alloy is ordered, with In and Ga in alternate planes that are normal to the interface. The channel's two faces have 13 As–Al and 4 As–H bonds, and 4 As–As between their own atoms. The film has just enough oxygen to close every shell. The learned potentials NEP89 and PET-MAD melted the film and cooled it over about 110 ps, with restraints that kept the faces' chosen bonds, the layers and a small dipole, and kept it from crystallising. It was chosen from several such quenches for a clean gap and a weak field in the channel, in r²SCAN. r²SCAN made and undid 12 defects in it, to let it settle, and relaxed its atoms and its period. A real interface has many local structures, and this is only one model. Its faces' As was allowed to bond to the film's metal but not to O, which sets a large dipole. Seven As atoms there are threefold. In HSE06 the film's bands, and probably its defects' levels with them, lie 1.7 eV lower against the channel than on a cation-terminated (001) face, and the barrier for electrons is 1.1 eV in place of 2.8. Measured barriers are nearer the latter.", "method": "Plane-wave PAW DFT in our DFT code, with waves that fade out about a cutoff of 510 eV and end at 561, the one k-point (¼, ¼, ¼) and 0.01 eV of Gaussian smearing. A model of springs sketched routes for this step, with its possible partners and the sides from which they meet. PET-MAD and another learned potential followed those, and proposed 8 routes. The meta-GGA r²SCAN took a single point at each one's top, and relaxed the ends of each, with all atoms free in a fixed lattice. It ran a climbing-image nudged elastic band of five inner images on 2 of them, and the one with about the lowest top is given, with a preference for the named bonds and for low ends. The screened hybrid HSE06 then relaxed that route's ends and band again. The values in the double range-separated hybrid HISS and the long-range corrected hybrid LC-ωPBE are single points on HSE06's structures. The values in r²SCAN+rVV10 and the GGA RPBE are single points on r²SCAN's structures. The periodic images of each stage's fitted dipole are removed by this study's own model of layered dielectrics. Every functional's start, top and end were solved with a search for lower electronic states. This is one step at one site of one model, and another mechanism can be lower. The energies have no vibrations, tunnelling or temperature.", "known_errors": "Against 10 measured activation energies of H₂'s reaction with dangling bonds and of the H's loss, with zero-point terms, HSE06 was 0.35 eV off on average (16% of their size). That missed our marks, but beat predicting no change between like cases. The others' mean misses were: HISS 0.36 eV (17%), r²SCAN 0.39 eV (18%). At the Si and Ge of a channel, its barriers counted from H₂ in the gas were on average 0.33 eV too low (21%), and its energies to free an H atom 0.48 eV too high (18%). Some of the measured barriers count from H₂ dissolved in the oxide, which could move that first error by 0.1 eV (6%) either way. Those are all in Si, SiGe, SiC or SiO₂, and no other material's, passivant's or step's energy was checked. In 162 cases drawn at random, a wider search from another seed found a top over 0.1 eV lower in r²SCAN for 11, by up to 1.05 eV (65% of its barrier). In 124 cases, VASP's r²SCAN barrier on the same structures differed by 0.01 eV on average (0.9%). A site alone was relaxed once from the clean stack's structure, with no search for lower forms. ", "notes": ["The path was begun for the named step, so a more direct one between these ends can be much lower.", "In HSE06 and r²SCAN the step between the relaxed ends differs from its name, as As99–Cl248 is parted at both ends.", "In HSE06 and r²SCAN the H that is given off ends bonded to As97, and not as a free atom.", "In HSE06 and r²SCAN an atom over 5 Å away moves by over 0.4 Å between the ends, so the energies may include a change in the stack itself.", "In r²SCAN the start lies under 0.03 eV below the top, and so is hardly a minimum."], "conventions": "The reaction energy is the end's less the start's. Each is this route's own local minimum, with the reactants or the products side by side, and their lowest form can lie well under it. Atoms keep their numbers in the clean stack, but for added ones and the site's own H, which follow those, and z runs across the layers. Each near atom is given in one periodic image, so a bond may cross the cell's edge. An IAO charge is an atom's charge in our DFT code's intrinsic atomic orbitals.", "bonds_in_HSE06": {"broken": ["Al155–O164", "Cl248–H249"], "formed": ["As97–H249", "Al113–Cl248", "O137–Al138", "O187–Al230", "Al189–O222", "Al190–Cl248"]}, "barrier_eV": {"HSE06": 0.06, "HISS": 0.11, "LC-ωPBE": 0.14, "r²SCAN": 0.02, "r²SCAN+rVV10": 0.02, "RPBE": 0.01}, "reverse_barrier_eV": {"HSE06": 2.16, "HISS": 2.26, "LC-ωPBE": 2.54, "r²SCAN": 2.12, "r²SCAN+rVV10": 2.11, "RPBE": 2.08}, "reaction_energy_eV": {"HSE06": -2.09, "HISS": -2.15, "LC-ωPBE": -2.39, "r²SCAN": -2.11, "r²SCAN+rVV10": -2.09, "RPBE": -2.07}, "agreement_of_the_functionals": {"spread_of_the_barrier": "0.13 eV, where HSE06's barrier is 0.06 eV", "all_give_the_reaction_energy_one_sign": true}, "paths": {"HSE06": {"distance_along_it_angstrom": [0.0, 0.62, 1.42, 2.14, 3.0, 3.68, 4.47], "uncorrected_energy_eV": [0.0, 0.07, -0.56, -1.19, -1.81, -2.0, -2.05], "lengths_angstrom": {"As97–H249": [2.15, 1.8, 1.51, 1.51, 1.52, 1.52, 1.51], "As99–Cl248": [3.26, 3.25, 3.32, 3.54, 3.71, 3.54, 3.44], "Al113–Cl248": [3.44, 3.24, 3.15, 2.72, 2.33, 2.3, 2.3], "O137–Al138": [2.57, 2.55, 2.53, 2.5, 2.34, 2.14, 2.04], "Al155–O164": [2.06, 2.07, 2.09, 2.13, 2.18, 2.25, 2.49], "O187–Al230": [2.84, 2.79, 2.78, 2.68, 2.32, 2.08, 2.03], "Al189–O222": [3.02, 2.87, 2.69, 2.29, 1.92, 1.9, 1.9], "Al190–Cl248": [3.17, 3.19, 2.81, 2.45, 2.42, 2.4, 2.39], "Cl248–H249": [1.35, 1.56, 2.43, 2.86, 3.07, 3.2, 3.28]}}, "r²SCAN": {"distance_along_it_angstrom": [0.0, 0.39, 1.2, 2.03, 2.74, 3.63, 4.37], "uncorrected_energy_eV": [0.0, 0.02, -0.54, -1.23, -1.77, -2.03, -2.06], "lengths_angstrom": {"As97–H249": [2.06, 1.83, 1.52, 1.51, 1.51, 1.51, 1.51], "As99–Cl248": [3.26, 3.26, 3.31, 3.54, 3.67, 3.52, 3.44], "Al113–Cl248": [3.4, 3.28, 3.2, 2.7, 2.35, 2.3, 2.3], "O137–Al138": [2.62, 2.61, 2.6, 2.57, 2.5, 2.15, 2.06], "Al155–O164": [2.07, 2.07, 2.08, 2.12, 2.13, 2.26, 2.52], "O187–Al230": [2.84, 2.82, 2.81, 2.7, 2.44, 2.07, 2.03], "Al189–O222": [2.99, 2.89, 2.74, 2.27, 1.94, 1.9, 1.9], "Al190–Cl248": [3.15, 3.15, 2.84, 2.45, 2.42, 2.41, 2.39], "Cl248–H249": [1.38, 1.53, 2.4, 2.86, 3.02, 3.19, 3.26]}}}, "hydrogen's_vibrations_in_r²SCAN": {"moving_atoms_with_all_others_held": ["H249"], "harmonic_modes_per_cm": {"start": [576, 687, 1590], "top": ["263i", 684, 889], "end": [562, 614, 2143]}, "zero_point_energy_to_add_eV": {"barrier": {"H": -0.079, "D": -0.056}, "reverse_barrier": {"H": -0.108, "D": -0.077}, "reaction_energy": {"H": 0.029, "D": 0.02}}}, "rates": {"about": "Estimates as (kT/h) exp(−barrier/kT), with any zero-point term above, and with no entropy or tunnelling. They are for atoms that already lie as at that end, so the supply of a reactant isn't in them. A barrier under 0.15 eV has none, nor has a path with no top between its ends, or an end that is held or that lies over a dip. The isotope ratio is from the harmonic partition functions of the modes above. An error of 0.1 eV is a factor of 18 at 125 °C, and of 6 at 400 °C.", "reverse at 125 °C": {"log10_per_second": {"HSE06": -13.1, "HISS": -14.3, "LC-ωPBE": -17.9, "r²SCAN": -12.5, "r²SCAN+rVV10": -12.4, "RPBE": -12.0}, "spread_in_decades": 5.9, "rate_over_that_with_D_for_every_moving_H": 2.7}, "reverse at 400 °C": {"log10_per_second": {"HSE06": -2.2, "HISS": -3.0, "LC-ωPBE": -5.1, "r²SCAN": -1.9, "r²SCAN+rVV10": -1.8, "RPBE": -1.6}, "spread_in_decades": 3.5, "rate_over_that_with_D_for_every_moving_H": 1.9}}, "electrons_in_HSE06": {"gap of In₀.₅Ga₀.₅As, eV": 0.52, "start": {"iao_charges": {"Cl248": -0.13, "H249": 0.19, "As99": -0.02}, "hirshfeld_spins": {"As99": 0.57}, "localised orbitals over the valence edge of In₀.₅Ga₀.₅As": [{"eV": 0.74, "spin": "down", "filling": 0.0, "largest_shares": {"As99": 0.46, "As104": 0.08}}]}, "top": {"iao_charges": {"Cl248": -0.29, "H249": 0.14, "As99": 0.0}, "hirshfeld_spins": {"As99": 0.57}, "localised orbitals over the valence edge of In₀.₅Ga₀.₅As": [{"eV": -0.57, "spin": "up", "filling": 1.0, "largest_shares": {"As99": 0.19, "As104": 0.15, "Ga96": 0.05, "As88": 0.04}}, {"eV": 0.69, "spin": "down", "filling": 0.0, "largest_shares": {"As99": 0.46, "As104": 0.07}}]}, "end": {"iao_charges": {"Cl248": -0.22, "H249": 0.0, "As99": -0.16}, "hirshfeld_spins": {"As104": 0.56}, "localised orbitals over the valence edge of In₀.₅Ga₀.₅As": [{"eV": 0.47, "spin": "down", "filling": 0.0, "largest_shares": {"As104": 0.43, "As99": 0.09, "Ga96": 0.07}}]}}, "ends_in_HSE06": {"start": [{"atom": "Cl248", "bonds_angstrom": {"H249": 1.346}}, {"atom": "H249", "bonds_angstrom": {"Cl248": 1.346}}, {"atom": "As99", "bonds_angstrom": {"As104": 2.419, "Ga92": 2.598, "In91": 2.604}, "bond_angles_degrees": [103.9, 118.4, 121.3]}], "end": [{"atom": "Cl248", "bonds_angstrom": {"Al113": 2.301, "Al190": 2.391}, "bond_angles_degrees": [84.8]}, {"atom": "H249", "bonds_angstrom": {"As97": 1.514}}, {"atom": "As99", "bonds_angstrom": {"As104": 2.431, "Ga92": 2.555, "In91": 2.613}, "bond_angles_degrees": [94.6, 105.6, 108.0]}]}, "near_atoms_in_HSE06_angstrom": {"start": {"H249": [-0.02, -0.3, 0.33], "Cl248": [-0.14, -1.35, 1.17], "As97": [-0.33, 1.51, -0.79], "Al113": [-0.87, 1.99, 1.53], "As100": [2.4, -1.34, -0.87], "O201": [2.16, 1.21, 1.71], "Ga92": [0.52, -2.07, -2.41], "In89": [-2.46, 0.61, -2.03], "O222": [-1.32, 0.9, 2.81], "As99": [-1.63, -2.96, -1.25], "Al117": [3.26, -0.05, 2.06], "As104": [-3.52, -1.51, -0.83], "As83": [-0.93, -0.65, -3.82], "O186": [-2.44, 2.86, 1.36], "In93": [3.31, 0.63, -2.31], "Ga90": [0.45, 3.39, -2.23], "Al190": [-1.73, -0.47, 3.76], "O232": [2.38, -0.83, 3.44], "O170": [0.26, -3.43, 2.91], "Al119": [1.75, -2.55, 3.43], "O217": [-2.7, -1.99, 3.27], "O228": [-0.46, -1.48, 4.44], "As82": [1.78, 2.07, -3.84], "Al185": [-1.31, -3.04, 3.81], "O187": [-1.15, 3.3, 4.73], "Al189": [-2.82, 2.69, 4.73], "In91": [-2.72, -5.14, -2.16], "Al155": [-4.51, -0.01, 4.61], "Al230": [-2.21, -5.9, 4.04], "O164": [-5.19, -1.45, 5.92], "O137": [4.7, -3.85, 5.65], "Al138": [4.29, 5.5, 6.5]}, "top, those over 0.1 Å from the start": {"H249": [0.0, 0.0, 0.0], "Cl248": [-0.2, -1.13, 1.05], "As97": [-0.43, 1.57, -0.77], "O222": [-1.33, 0.99, 2.92]}, "end, those over 0.1 Å from the start": {"H249": [0.5, 0.93, -1.16], "Cl248": [-0.98, -0.4, 1.45], "As97": [-0.57, 1.97, -0.85], "Al113": [-0.85, 1.88, 1.74], "As100": [2.31, -1.29, -0.75], "O201": [2.07, 1.16, 1.74], "Ga92": [0.34, -2.13, -2.24], "In89": [-2.46, 0.73, -2.2], "O222": [-1.36, 1.4, 3.46], "As99": [-1.58, -2.95, -0.77], "Al117": [3.19, -0.13, 1.98], "As104": [-3.47, -1.46, -1.1], "O186": [-2.43, 2.71, 1.32], "Ga90": [0.46, 3.63, -2.4], "O170": [0.24, -3.35, 2.8], "O217": [-2.76, -2.07, 3.29], "O187": [-1.25, 3.78, 4.73], "Al189": [-2.53, 2.51, 4.45], "In91": [-2.65, -4.95, -2.07], "Al155": [-4.5, 0.09, 4.45], "Al230": [-1.99, -6.17, 4.1], "O164": [-5.28, -1.67, 6.03], "O137": [4.64, -4.2, 5.87], "Al138": [4.33, 5.62, 6.47]}}, "other_routes_in_r²SCAN": ["Its start relaxed to the end's bonds, or most of the way.", "Its top lies 0.14 eV over the given one's, and in it As99–Cl248 doesn't change as named.", "Its start relaxed to the end's bonds, or most of the way.", "Its end relaxed to quite another structure.", "Its end relaxed to quite another structure."], "run_times": ["r²SCAN relaxation in our DFT code (247 atoms): 162 s on 16 vCPUs (AMD EPYC).", "r²SCAN single point with a search for lower states in our DFT code, 2 runs (246 to 247 atoms): 108 to 574 s each on 32 vCPUs (AMD EPYC, Intel Xeon).", "sketches of the reaction's routes from a model of springs: 5 s on 2 vCPUs (AMD EPYC).", "searches for saddles and their ends with a learned potential, and not DFT (248 atoms): 95 s on one shared H100.", "r²SCAN single point in our DFT code, 8 runs (248 atoms): 116 to 214 s each on 16 vCPUs (AMD EPYC, Intel Xeon).", "r²SCAN relaxation of a reaction's end in our DFT code, 19 runs (246 to 248 atoms): 560 to 2,053 s each on 16 vCPUs (AMD EPYC, AMD EPYC 9755, Intel Xeon, Intel Xeon 6975P-C).", "search of the reaction's routes with the learned potential PET-MAD (248 atoms): 743 s on 16 vCPUs (Intel Xeon).", "r²SCAN elastic band in our DFT code, 2 runs (248 atoms): 3,844 to 7,917 s each on 32 vCPUs (AMD EPYC, Intel Xeon).", "r²SCAN single point with a search for lower states in our DFT code, 4 runs (247 to 248 atoms): 15 to 23 s each on one H100.", "r²SCAN relaxation of a reaction's end in our DFT code (247 atoms): 15 s on one H100.", "HSE06 relaxation in our DFT code (247 atoms): 280 s on 32 vCPUs (AMD EPYC).", "HSE06 single point with a search for lower states in our DFT code (247 atoms): 54 s on one H200.", "HSE06 relaxation of a reaction's end in our DFT code, 4 runs (246 to 248 atoms): 24 to 50 s each on one H100.", "HSE06 elastic band in our DFT code (248 atoms): 385 s on one H100.", "HSE06 single point with a search for lower states in our DFT code, 5 runs (246 to 248 atoms): 55 to 72 s each on one H100.", "HISS single point with a search for lower states in our DFT code, 5 runs (246 to 248 atoms): 70 to 145 s each on one H100.", "HISS single point with a search for lower states in our DFT code (247 atoms): 81 s on one H200.", "RPBE single point with a search for lower states in our DFT code, 4 runs (247 to 248 atoms): 16 to 18 s each on one H100.", "RPBE single point with a search for lower states in our DFT code, 2 runs (246 to 247 atoms): 78 to 324 s each on 32 vCPUs (AMD EPYC, Intel Xeon).", "r²SCAN+rVV10 single point with a search for lower states in our DFT code, 4 runs (247 to 248 atoms): 15 to 24 s each on one H100.", "r²SCAN+rVV10 single point with a search for lower states in our DFT code, 2 runs (246 to 247 atoms): 88 to 630 s each on 32 vCPUs (AMD EPYC, Intel Xeon).", "LC-ωPBE single point with a search for lower states in our DFT code, 5 runs (246 to 248 atoms): 124 to 204 s each on one H100.", "LC-ωPBE single point with a search for lower states in our DFT code (247 atoms): 117 s on one H200.", "r²SCAN displacements of hydrogen in our DFT code, 3 runs (248 atoms): 565 to 831 s each on 16 vCPUs (AMD EPYC, Intel Xeon)."]}